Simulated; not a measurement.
{"material": "TaPt₂ on Si(111)", "family": "metallic compounds on silicon and germanium", "design": {"semiconductor": "Si", "face": "(111)", "contact": "TaPt2"}, "name": "TaPt₂ on Si(111)", "semiconductor": "Si", "semiconductor_face": "(111)", "contact": "TaPt2", "contact_structure": "relaxed from COD 1523693", "contact_space_group": "Cmcm", "spin": "none, so any magnetic order is left out", "terminating_element": null, "segregated_element": null, "method": "Periodic cells of alternating semiconductor and contact, each with two interfaces and its own orientation of the contact, which takes the strain. The learned potential PET-MAD chose each cell's endings and arrangement. Our DFT code then relaxed all but the semiconductor's middle in r²SCAN (PAW, 480 eV). A barrier joins r²SCAN's Fermi level to the bulk's HSE06 band edges through the electrostatic potential in that middle, with spin–orbit coupling in the valence edge. It and the interface energy are means of the cell's two interfaces. The interface energy is against the bulk semiconductor and the strained contact, whose strain energy is the learned potential's, at the chemical potentials given, which are in the middle of any range that is left free, and against the pure element for any added atoms. That with no reservoir has each cell at the potentials that favour it least, of those that the two crystals allow. A relaxation has settled once its forces are under 0.12 eV/Å and the next step promises under 0.03 eV, or once they are under 0.35 eV/Å and two steps have gained under 0.03 eV.", "check_against_measurements": {"summary": "This method failed its comparison with measurements on such contacts. Against published barriers of 12 compound contacts on Si and Ge, half of them sputtered nitrides and most with one reading, it was 0.30 eV off (root mean square). The difference between two contacts was 0.36 eV off, which is worse than the 0.26 eV of predicting none, and had the right sign in only 7 of 18 pairs that differ by 0.2 eV or more. Three of the nitrides, including the worst miss, had an amorphous layer at the interface, which the calculation lacks, but it fails without them too. SiGe and interface energies are unchecked. So these values are this method's, and aren't known to be a real contact's.", "properties": {}}, "notes": ["every interface is clean and at 0 K; the search lets the outer 3 to 4 Å of each crystal mix, which for a reactive metal can take up most or all of the contact, as that may be only 11 Å thick", "the search is short and can miss the lowest arrangement, and the barriers have no image lowering or band bending", "the k-mesh is shifted to leave out the zone's centre, so states at a band's very edge aren't sampled; a negative barrier means that the Fermi level lies in the band, and its size is rough", "VASP supplied the band edges' small steps from the k-mesh to the true extrema, and the spin–orbit shift"], "caution": "Some of these results are doubtful; see the notes after them.", "electron_barrier_eV": 0.69, "hole_barrier_eV": 0.43, "hse06_band_gap_eV": 1.12, "interface_energy_J_per_m2": 0.07, "interface_energy_with_no_reservoir_J_per_m2": 0.84, "values_are": "means over the cells", "cells_without_a_result": 0, "barrier_standard_error_eV": 0.07, "barrier_standard_error_is": "from the 0.14 eV by which such a contact's cells usually scatter", "chemical_potentials_against_the_elements_eV": {"Si": 0.0, "Ta": -1.23, "Pt": -0.61}, "cells": [{"contact_face": "(111)", "contact_strains_percent": [6.4, -2.1], "area_angstrom2": 64.1, "formula": "Pt40Si70Ta16", "electron_barrier_eV": 0.63, "hole_barrier_eV": 0.49, "interface_energy_J_per_m2": 0.05, "k_mesh": [4, 4, 1], "largest_force_eV_per_angstrom": 0.055, "relaxation_settled": true, "thickest_mixed_layer_angstrom": 0.1, "contact_atoms": 56, "contact_atoms_over_3.6_angstrom_from_the_semiconductors": 30, "structure_from_the_learned_potential": {"lattice_angstrom": [[0.0, 6.662, 0.0], [-9.616, -3.331, 0.0], [-2.255, -4.224, 35.802]], "species": ["Pt", "Pt", "Ta", "Ta", "Ta", "Ta", "Pt", "Pt", "Pt", "Pt", "Pt", "Pt", "Pt", "Si", "Pt", "Si", "Si", "Si", "Si", "Si", "Si", "Si", "Si", "Si", "Si", "Si", "Si", "Si", "Si", "Si", "Si", "Si", "Si", "Si", "Si", "Si", "Si", "Si", "Si", "Si", "Si", "Si", "Si", "Si", "Si", "Si", "Si", "Si", "Si", "Si", "Si", "Si", "Si", "Si", "Si", "Si", "Si", "Si", "Si", "Si", "Si", "Si", "Si", "Si", "Si", "Si", "Si", "Si", "Si", "Si", "Si", "Si", "Si", "Si", "Si", "Si", "Si", "Si", "Si", "Si", "Si", "Si", "Si", "Pt", "Si", "Pt", "Pt", "Pt", "Pt", "Pt", "Pt", "Pt", "Ta", "Ta", "Ta", "Ta", "Pt", "Pt", "Pt", "Pt", "Pt", "Pt", "Pt", "Pt", "Ta", "Ta", "Ta", "Ta", "Pt", "Pt", "Pt", "Pt", "Pt", "Pt", "Pt", "Pt", "Ta", "Ta", "Ta", "Ta", "Pt", "Pt", "Pt", "Pt", "Pt", "Pt"], "cartesian_positions_angstrom": [[-5.533, 4.202, -14.187], [-0.798, 5.972, -14.128], [-0.8, 3.311, -13.412], [-5.789, 1.694, -13.376], [-8.193, -2.394, -13.23], [-3.525, -0.666, -13.184], [-8.434, 1.709, -12.327], [-3.445, 3.3, -12.416], [-6.275, -0.824, -12.094], [-1.66, 1.123, -11.967], [-1.482, 5.152, -11.457], [-8.947, -0.859, -11.144], [-4.695, 1.261, -11.025], [-4.834, 4.377, -10.907], [-6.806, 3.17, -10.667], [-9.374, 3.404, -10.648], [-1.73, 3.013, -10.57], [-7.1, 0.76, -10.516], [-3.359, -0.566, -10.34], [-5.858, 3.349, -8.399], [-7.704, 0.042, -8.303], [-9.597, 3.341, -8.277], [-1.947, 3.293, -8.239], [-3.814, 0.019, -8.138], [-3.904, 4.409, -7.49], [-7.698, -2.188, -7.479], [-5.783, 1.161, -7.466], [-0.014, 4.456, -7.484], [-1.886, 1.104, -7.427], [-7.693, -2.221, -5.104], [-3.846, 4.442, -5.104], [-5.77, 1.11, -5.104], [0.0, 4.442, -5.104], [-1.923, 1.11, -5.104], [-5.77, -1.11, -4.318], [-1.923, 5.552, -4.318], [-3.846, 2.221, -4.318], [-7.693, 2.221, -4.318], [0.0, 2.221, -4.318], [-5.77, -1.11, -1.963], [-1.923, 5.552, -1.963], [-3.846, 2.221, -1.963], [-7.693, 2.221, -1.963], [0.0, 2.221, -1.963], [-3.846, 0.0, -1.178], [0.0, 6.662, -1.178], [-1.923, 3.331, -1.178], [-5.77, 3.331, -1.178], [-7.693, 0.0, -1.178], [-3.846, 0.0, 1.178], [0.0, 6.662, 1.178], [-1.923, 3.331, 1.178], [-5.77, 3.331, 1.178], [-7.693, 0.0, 1.178], [-1.923, 1.11, 1.963], [-7.693, -2.221, 1.963], [0.0, 4.442, 1.963], [-3.846, 4.442, 1.963], [-5.77, 1.11, 1.963], [-1.923, 1.11, 4.318], [-7.693, -2.221, 4.318], [0.0, 4.442, 4.318], [-3.846, 4.442, 4.318], [-5.77, 1.11, 4.318], [0.0, 2.221, 5.104], [-5.77, -1.11, 5.104], [-7.693, 2.221, 5.104], [-1.923, 5.552, 5.104], [-3.846, 2.221, 5.104], [-3.884, 2.227, 7.426], [-5.753, -1.129, 7.483], [-9.605, -1.163, 7.464], [-7.688, 2.182, 7.478], [-1.861, 5.583, 7.489], [-1.957, 3.313, 8.135], [-3.82, 0.037, 8.235], [-5.789, 3.318, 8.277], [-7.684, -0.05, 8.296], [-9.523, 3.314, 8.404], [-2.411, 3.907, 10.335], [-8.278, -0.744, 10.516], [-4.037, 0.324, 10.564], [-6.009, 3.268, 10.65], [-8.579, 3.51, 10.67], [-0.925, 5.617, 10.903], [-1.075, 2.087, 11.041], [-6.422, 0.864, 11.157], [-4.287, 4.848, 11.454], [-4.091, 2.216, 11.96], [-9.099, 0.837, 12.098], [-6.948, -1.696, 12.333], [-2.321, 0.038, 12.41], [-2.23, 4.009, 13.18], [-7.185, 2.407, 13.234], [0.026, 1.654, 13.385], [-4.959, 0.033, 13.418], [-4.965, 4.033, 14.128], [-0.23, 5.805, 14.189], [-2.956, 1.756, 14.499], [-7.689, 0.025, 14.453], [-2.98, -0.985, 15.104], [-7.741, -2.648, 15.195], [-0.814, 3.283, 15.39], [-5.705, 1.675, 15.448], [-1.042, 0.728, 16.281], [-5.815, -0.948, 16.288], [-3.537, 3.391, 16.447], [-8.324, 1.692, 16.444], [-3.663, 0.755, 17.251], [-8.465, -0.879, 17.3], [-1.603, 5.074, 17.539], [-6.374, 3.395, 17.586], [-1.649, 2.385, 18.22], [-6.418, 0.707, 18.264], [-9.172, 3.328, 18.508], [-4.356, 5.023, 18.552], [-9.314, 0.76, 19.361], [-4.482, 2.39, 19.352], [-2.205, 0.068, 19.516], [-6.98, -1.609, 19.524], [-2.309, 4.108, 20.356], [-7.204, 2.501, 20.416], [-0.278, 1.768, 20.608], [-5.039, 0.103, 20.697], [-0.328, 5.758, 21.357], [-5.058, 4.023, 21.302]]}, "structure_relaxed_in_r2scan": {"lattice_angstrom": [[0.0, 6.662, 0.0], [-9.616, -3.331, 0.0], [-2.03, -4.257, 35.77]], "species": ["Pt", "Pt", "Ta", "Ta", "Ta", "Ta", "Pt", "Pt", "Pt", "Pt", "Pt", "Pt", "Pt", "Si", "Pt", "Si", "Si", "Si", "Si", "Si", "Si", "Si", "Si", "Si", "Si", "Si", "Si", "Si", "Si", "Si", "Si", "Si", "Si", "Si", "Si", "Si", "Si", "Si", "Si", "Si", "Si", "Si", "Si", "Si", "Si", "Si", "Si", "Si", "Si", "Si", "Si", "Si", "Si", "Si", "Si", "Si", "Si", "Si", "Si", "Si", "Si", "Si", "Si", "Si", "Si", "Si", "Si", "Si", "Si", "Si", "Si", "Si", "Si", "Si", "Si", "Si", "Si", "Si", "Si", "Si", "Si", "Si", "Si", "Pt", "Si", "Pt", "Pt", "Pt", "Pt", "Pt", "Pt", "Pt", "Ta", "Ta", "Ta", "Ta", "Pt", "Pt", "Pt", "Pt", "Pt", "Pt", "Pt", "Pt", "Ta", "Ta", "Ta", "Ta", "Pt", "Pt", "Pt", "Pt", "Pt", "Pt", "Pt", "Pt", "Ta", "Ta", "Ta", "Ta", "Pt", "Pt", "Pt", "Pt", "Pt", "Pt"], "cartesian_positions_angstrom": [[-5.538, 4.12, -14.227], [-0.756, 5.872, -14.201], [-0.917, 3.308, -13.371], [-5.891, 1.694, -13.34], [-8.235, -2.485, -13.276], [-3.515, -0.706, -13.242], [-8.556, 1.699, -12.24], [-3.535, 3.341, -12.376], [-6.32, -0.915, -12.11], [-1.71, 1.108, -12.011], [-1.571, 5.182, -11.415], [-8.979, -0.909, -11.198], [-4.691, 1.184, -11.081], [-4.923, 4.331, -10.785], [-6.846, 3.106, -10.667], [-9.438, 3.402, -10.634], [-1.751, 3.004, -10.6], [-7.106, 0.698, -10.538], [-3.454, -0.635, -10.282], [-5.909, 3.339, -8.382], [-7.698, 0.041, -8.298], [-9.614, 3.34, -8.264], [-1.97, 3.287, -8.256], [-3.858, 0.037, -8.101], [-3.938, 4.403, -7.498], [-7.723, -2.182, -7.462], [-5.816, 1.168, -7.443], [-0.025, 4.442, -7.494], [-1.905, 1.099, -7.426], [-7.693, -2.221, -5.104], [-3.846, 4.442, -5.104], [-5.77, 1.11, -5.104], [0.0, 4.442, -5.104], [-1.923, 1.11, -5.104], [-5.77, -1.11, -4.318], [-1.923, 5.552, -4.318], [-3.846, 2.221, -4.318], [-7.693, 2.221, -4.318], [0.0, 2.221, -4.318], [-5.77, -1.11, -1.963], [-1.923, 5.552, -1.963], [-3.846, 2.221, -1.963], [-7.693, 2.221, -1.963], [0.0, 2.221, -1.963], [-3.846, 0.0, -1.178], [0.0, 6.662, -1.178], [-1.923, 3.331, -1.178], [-5.77, 3.331, -1.178], [-7.693, 0.0, -1.178], [-3.846, 0.0, 1.178], [0.0, 6.662, 1.178], [-1.923, 3.331, 1.178], [-5.77, 3.331, 1.178], [-7.693, 0.0, 1.178], [-1.923, 1.11, 1.963], [-7.693, -2.221, 1.963], [0.0, 4.442, 1.963], [-3.846, 4.442, 1.963], [-5.77, 1.11, 1.963], [-1.923, 1.11, 4.318], [-7.693, -2.221, 4.318], [0.0, 4.442, 4.318], [-3.846, 4.442, 4.318], [-5.77, 1.11, 4.318], [0.0, 2.221, 5.104], [-5.77, -1.11, 5.104], [-7.693, 2.221, 5.104], [-1.923, 5.552, 5.104], [-3.846, 2.221, 5.104], [-3.864, 2.233, 7.427], [-5.739, -1.122, 7.496], [-9.569, -1.165, 7.445], [-7.669, 2.175, 7.464], [-1.832, 5.592, 7.497], [-1.911, 3.296, 8.104], [-3.8, 0.046, 8.256], [-5.776, 3.312, 8.264], [-7.68, -0.048, 8.298], [-9.478, 3.325, 8.383], [-2.318, 3.966, 10.284], [-8.283, -0.7, 10.538], [-4.021, 0.326, 10.601], [-5.95, 3.258, 10.635], [-8.541, 3.554, 10.668], [-0.85, 5.662, 10.788], [-1.08, 2.145, 11.08], [-6.41, 0.908, 11.201], [-4.202, 4.81, 11.417], [-4.063, 2.222, 12.012], [-9.069, 0.914, 12.111], [-6.833, -1.701, 12.241], [-2.238, -0.01, 12.378], [-2.259, 4.036, 13.245], [-7.156, 2.484, 13.278], [0.117, 1.635, 13.341], [-4.857, 0.022, 13.372], [-5.018, 4.121, 14.202], [-0.235, 5.871, 14.228], [-2.761, 1.745, 14.475], [-7.54, -0.006, 14.316], [-2.922, -0.975, 15.137], [-7.727, -2.635, 15.302], [-0.556, 3.249, 15.247], [-5.526, 1.611, 15.32], [-0.965, 0.792, 16.336], [-5.768, -0.914, 16.341], [-3.431, 3.362, 16.405], [-8.199, 1.629, 16.388], [-3.672, 0.77, 17.302], [-8.515, -0.846, 17.398], [-1.404, 5.031, 17.423], [-6.129, 3.327, 17.472], [-1.677, 2.409, 18.299], [-6.4, 0.704, 18.348], [-8.908, 3.25, 18.373], [-4.134, 4.966, 18.47], [-9.222, 0.775, 19.383], [-4.374, 2.374, 19.367], [-2.037, -0.012, 19.429], [-6.84, -1.719, 19.435], [-2.28, 4.126, 20.451], [-7.249, 2.485, 20.523], [-0.078, 1.708, 20.47], [-4.883, 0.049, 20.635], [-0.264, 5.741, 21.455], [-5.046, 3.991, 21.298]]}}, {"contact_face": "(201)", "contact_strains_percent": [6.9, -2.1], "area_angstrom2": 64.1, "formula": "Pt35Si80Ta13", "electron_barrier_eV": 0.75, "hole_barrier_eV": 0.37, "interface_energy_J_per_m2": 0.1, "rough_electron_barriers_at_the_semiconductors_upper_and_lower_faces_from_the_field_in_its_middle_eV": [0.9, 0.6], "k_mesh": [4, 4, 1], "largest_force_eV_per_angstrom": 0.105, "relaxation_settled": true, "thickest_mixed_layer_angstrom": 2.9, "contact_atoms": 48, "contact_atoms_over_3.6_angstrom_from_the_semiconductors": 18, "structure_from_the_learned_potential": {"lattice_angstrom": [[0.0, 6.662, 0.0], [-9.616, -3.331, 0.0], [-4.491, -3.555, 36.809]], "species": ["Pt", "Pt", "Ta", "Ta", "Pt", "Pt", "Pt", "Pt", "Si", "Ta", "Si", "Pt", "Si", "Si", "Pt", "Pt", "Si", "Pt", "Pt", "Si", "Si", "Si", "Si", "Si", "Si", "Si", "Si", "Si", "Si", "Si", "Si", "Si", "Si", "Si", "Si", "Si", "Si", "Si", "Si", "Si", "Si", "Si", "Si", "Si", "Si", "Si", "Si", "Si", "Si", "Si", "Si", "Si", "Si", "Si", "Si", "Si", "Si", "Si", "Si", "Si", "Si", "Si", "Si", "Si", "Si", "Si", "Si", "Si", "Si", "Si", "Si", "Si", "Si", "Si", "Si", "Si", "Si", "Si", "Si", "Si", "Si", "Si", "Si", "Si", "Si", "Si", "Si", "Si", "Si", "Si", "Pt", "Pt", "Si", "Pt", "Pt", "Pt", "Si", "Si", "Pt", "Si", "Ta", "Ta", "Pt", "Pt", "Pt", "Pt", "Ta", "Ta", "Pt", "Pt", "Pt", "Pt", "Ta", "Ta", "Pt", "Pt", "Pt", "Pt", "Ta", "Ta", "Pt", "Pt", "Pt", "Pt", "Ta", "Ta", "Pt", "Pt"], "cartesian_positions_angstrom": [[-8.208, 2.474, -17.033], [-3.484, 0.754, -16.96], [-7.158, -1.796, -16.592], [-2.228, 3.134, -16.502], [-6.239, 0.737, -16.104], [-1.125, 5.507, -15.934], [-5.197, 3.335, -15.602], [-0.117, 1.534, -15.455], [-4.56, -0.931, -15.446], [-8.675, 0.733, -15.002], [-2.285, 0.651, -14.823], [-7.49, 3.177, -14.05], [-2.136, 4.465, -13.936], [-5.658, 1.627, -13.879], [-6.444, -0.688, -13.764], [-3.36, 2.433, -13.744], [-8.674, -1.472, -13.381], [-3.684, -0.506, -13.192], [-0.148, 5.529, -13.057], [-7.697, 2.296, -11.614], [-5.825, -1.07, -11.489], [-1.954, 5.537, -11.417], [-3.833, 2.293, -11.416], [-9.548, -1.047, -11.258], [-5.792, 3.386, -10.662], [-3.904, 0.081, -10.636], [-9.6, -3.285, -10.626], [-7.643, 0.127, -10.576], [-1.925, 3.349, -10.566], [-5.784, 3.334, -8.29], [-0.001, 6.631, -8.251], [-3.838, -0.021, -8.258], [-7.669, 0.034, -8.229], [-1.914, 3.32, -8.219], [-7.696, -2.214, -7.479], [-3.854, 4.424, -7.469], [-1.918, 1.092, -7.466], [-5.748, 1.124, -7.459], [-9.608, 1.098, -7.443], [-7.693, -2.221, -5.104], [-3.846, 4.442, -5.104], [-5.77, 1.11, -5.104], [0.0, 4.442, -5.104], [-1.923, 1.11, -5.104], [-5.77, -1.11, -4.318], [-1.923, 5.552, -4.318], [-3.846, 2.221, -4.318], [-7.693, 2.221, -4.318], [0.0, 2.221, -4.318], [-5.77, -1.11, -1.963], [-1.923, 5.552, -1.963], [-3.846, 2.221, -1.963], [-7.693, 2.221, -1.963], [0.0, 2.221, -1.963], [-3.846, 0.0, -1.178], [0.0, 6.662, -1.178], [-1.923, 3.331, -1.178], [-5.77, 3.331, -1.178], [-7.693, 0.0, -1.178], [-3.846, 0.0, 1.178], [0.0, 6.662, 1.178], [-1.923, 3.331, 1.178], [-5.77, 3.331, 1.178], [-7.693, 0.0, 1.178], [-1.923, 1.11, 1.963], [-7.693, -2.221, 1.963], [0.0, 4.442, 1.963], [-3.846, 4.442, 1.963], [-5.77, 1.11, 1.963], [-1.923, 1.11, 4.318], [-7.693, -2.221, 4.318], [0.0, 4.442, 4.318], [-3.846, 4.442, 4.318], [-5.77, 1.11, 4.318], [0.0, 2.221, 5.104], [-5.77, -1.11, 5.104], [-7.693, 2.221, 5.104], [-1.923, 5.552, 5.104], [-3.846, 2.221, 5.104], [-9.603, -1.135, 7.456], [-3.888, 2.22, 7.462], [-5.757, -1.113, 7.475], [-1.954, 5.57, 7.44], [-7.688, 2.21, 7.512], [-1.933, 3.326, 8.194], [-0.028, -0.032, 8.279], [-7.686, -0.047, 8.352], [-3.853, 0.024, 8.326], [-5.787, 3.347, 8.346], [-1.885, 1.818, 10.403], [-1.876, 4.14, 10.469], [-7.962, 1.341, 10.614], [-7.307, -1.104, 10.6], [-0.443, -0.022, 10.594], [-3.554, 0.143, 10.701], [-6.03, 3.361, 10.742], [-4.124, 4.599, 10.927], [-5.653, 1.001, 11.393], [-9.493, -0.798, 11.592], [-0.282, 4.931, 12.334], [-8.096, -2.939, 12.504], [-3.459, 2.389, 12.55], [-6.882, -0.429, 12.969], [-2.786, 5.003, 12.976], [-1.326, 0.731, 13.278], [-5.986, 2.274, 13.456], [-5.085, 4.752, 14.144], [0.038, 2.93, 14.211], [-8.813, 2.156, 14.499], [-3.932, 0.567, 14.542], [-7.632, -2.029, 15.07], [-2.522, 3.004, 14.957], [-6.655, 0.569, 15.644], [-1.874, 5.545, 15.553], [-5.331, 2.899, 16.096], [-0.681, 1.232, 16.106], [-4.68, -1.07, 16.612], [0.12, 3.952, 16.652], [-3.37, 1.312, 17.161], [-8.209, 2.977, 17.161], [-2.628, 3.893, 17.666], [-7.358, -1.16, 17.764], [-6.063, 1.315, 18.181], [-1.207, -0.447, 18.138], [-5.201, 3.824, 18.658], [-0.409, 2.164, 18.654], [-4.033, -0.393, 19.263], [-8.646, 1.175, 19.192]]}, "structure_relaxed_in_r2scan": {"lattice_angstrom": [[0.0, 6.662, 0.0], [-9.616, -3.331, 0.0], [-4.557, -3.34, 36.829]], "species": ["Pt", "Pt", "Ta", "Ta", "Pt", "Pt", "Pt", "Pt", "Si", "Ta", "Si", "Pt", "Si", "Si", "Pt", "Pt", "Si", "Pt", "Pt", "Si", "Si", "Si", "Si", "Si", "Si", "Si", "Si", "Si", "Si", "Si", "Si", "Si", "Si", "Si", "Si", "Si", "Si", "Si", "Si", "Si", "Si", "Si", "Si", "Si", "Si", "Si", "Si", "Si", "Si", "Si", "Si", "Si", "Si", "Si", "Si", "Si", "Si", "Si", "Si", "Si", "Si", "Si", "Si", "Si", "Si", "Si", "Si", "Si", "Si", "Si", "Si", "Si", "Si", "Si", "Si", "Si", "Si", "Si", "Si", "Si", "Si", "Si", "Si", "Si", "Si", "Si", "Si", "Si", "Si", "Si", "Pt", "Pt", "Si", "Pt", "Pt", "Pt", "Si", "Si", "Pt", "Si", "Ta", "Ta", "Pt", "Pt", "Pt", "Pt", "Ta", "Ta", "Pt", "Pt", "Pt", "Pt", "Ta", "Ta", "Pt", "Pt", "Pt", "Pt", "Ta", "Ta", "Pt", "Pt", "Pt", "Pt", "Ta", "Ta", "Pt", "Pt"], "cartesian_positions_angstrom": [[-8.246, 2.249, -17.098], [-3.616, 0.53, -16.948], [-7.318, -1.918, -16.686], [-2.252, 2.908, -16.512], [-6.366, 0.505, -16.135], [-1.212, 5.305, -16.069], [-5.597, 3.188, -15.607], [-0.144, 1.331, -15.497], [-4.638, -1.183, -15.459], [-8.85, 0.576, -15.014], [-2.275, 0.482, -14.856], [-7.777, 2.756, -13.857], [-2.064, 4.198, -14.001], [-5.855, 1.384, -13.894], [-6.321, -0.943, -13.75], [-3.585, 2.242, -13.932], [-8.601, -1.619, -13.448], [-3.52, -0.747, -13.262], [-0.166, 4.213, -12.554], [-7.729, 2.302, -11.504], [-5.826, -1.105, -11.454], [-1.95, 5.585, -11.421], [-3.82, 2.25, -11.546], [-9.518, -1.161, -11.274], [-5.757, 3.338, -10.654], [-3.907, 0.06, -10.646], [-9.646, -3.358, -10.546], [-7.654, 0.077, -10.552], [-1.93, 3.326, -10.628], [-5.766, 3.336, -8.285], [-0.012, 6.667, -8.197], [-3.853, -0.009, -8.267], [-7.696, 0.042, -8.209], [-1.91, 3.335, -8.258], [-7.685, -2.206, -7.474], [-3.841, 4.434, -7.476], [-1.939, 1.116, -7.464], [-5.757, 1.129, -7.459], [-9.628, 1.115, -7.441], [-7.693, -2.221, -5.104], [-3.846, 4.442, -5.104], [-5.77, 1.11, -5.104], [0.0, 4.442, -5.104], [-1.923, 1.11, -5.104], [-5.77, -1.11, -4.318], [-1.923, 5.552, -4.318], [-3.846, 2.221, -4.318], [-7.693, 2.221, -4.318], [0.0, 2.221, -4.318], [-5.77, -1.11, -1.963], [-1.923, 5.552, -1.963], [-3.846, 2.221, -1.963], [-7.693, 2.221, -1.963], [0.0, 2.221, -1.963], [-3.846, 0.0, -1.178], [0.0, 6.662, -1.178], [-1.923, 3.331, -1.178], [-5.77, 3.331, -1.178], [-7.693, 0.0, -1.178], [-3.846, 0.0, 1.178], [0.0, 6.662, 1.178], [-1.923, 3.331, 1.178], [-5.77, 3.331, 1.178], [-7.693, 0.0, 1.178], [-1.923, 1.11, 1.963], [-7.693, -2.221, 1.963], [0.0, 4.442, 1.963], [-3.846, 4.442, 1.963], [-5.77, 1.11, 1.963], [-1.923, 1.11, 4.318], [-7.693, -2.221, 4.318], [0.0, 4.442, 4.318], [-3.846, 4.442, 4.318], [-5.77, 1.11, 4.318], [0.0, 2.221, 5.104], [-5.77, -1.11, 5.104], [-7.693, 2.221, 5.104], [-1.923, 5.552, 5.104], [-3.846, 2.221, 5.104], [-9.597, -1.139, 7.46], [-3.871, 2.211, 7.473], [-5.759, -1.118, 7.466], [-1.958, 5.572, 7.424], [-7.683, 2.211, 7.508], [-1.921, 3.342, 8.164], [-0.025, -0.037, 8.247], [-7.683, -0.038, 8.338], [-3.863, 0.004, 8.316], [-5.776, 3.335, 8.316], [-1.857, 1.754, 10.475], [-1.829, 4.077, 10.445], [-7.987, 1.316, 10.671], [-7.279, -1.109, 10.56], [-0.408, -0.05, 10.571], [-3.602, 0.138, 10.709], [-6.007, 3.352, 10.709], [-4.08, 4.559, 10.831], [-5.687, 1.031, 11.348], [-9.458, -0.839, 11.582], [-0.314, 4.945, 12.364], [-8.057, -2.977, 12.472], [-3.439, 2.356, 12.524], [-6.892, -0.398, 12.979], [-2.832, 4.965, 12.916], [-1.188, 0.63, 13.345], [-5.898, 2.252, 13.479], [-5.098, 4.768, 14.083], [0.067, 2.91, 14.179], [-8.68, 2.105, 14.5], [-3.772, 0.541, 14.523], [-7.673, -2.035, 15.085], [-2.504, 3.039, 14.913], [-6.65, 0.556, 15.611], [-1.827, 5.531, 15.525], [-5.344, 2.935, 16.066], [-0.77, 1.29, 16.11], [-4.676, -1.095, 16.545], [0.178, 3.909, 16.658], [-3.462, 1.331, 17.108], [-8.306, 2.98, 17.201], [-2.569, 3.855, 17.612], [-7.329, -1.233, 17.759], [-6.261, 1.35, 18.108], [-1.297, -0.407, 18.138], [-5.246, 3.823, 18.617], [-0.502, 2.199, 18.683], [-4.264, -0.338, 19.189], [-8.747, 1.136, 19.271]]}}, {"contact_face": "(100)", "contact_strains_percent": [-1.6, -5.4], "area_angstrom2": 64.1, "formula": "Pt50Si80Ta18", "electron_barrier_eV": 0.68, "hole_barrier_eV": 0.44, "interface_energy_J_per_m2": -0.03, "depth_of_the_deepest_atom_whose_bonding_differs_from_the_bulks_angstrom": 3.9, "k_mesh": [4, 4, 1], "largest_force_eV_per_angstrom": 0.11, "relaxation_settled": true, "thickest_mixed_layer_angstrom": 4.6, "contact_atoms": 68, "contact_atoms_over_3.6_angstrom_from_the_semiconductors": 35, "structure_from_the_learned_potential": {"lattice_angstrom": [[0.0, 6.662, 0.0], [-9.616, -3.331, 0.0], [1.311, -0.413, 40.575]], "species": ["Ta", "Ta", "Ta", "Ta", "Ta", "Ta", "Pt", "Pt", "Pt", "Pt", "Pt", "Si", "Pt", "Si", "Si", "Pt", "Si", "Si", "Pt", "Si", "Si", "Pt", "Pt", "Pt", "Pt", "Si", "Si", "Si", "Si", "Si", "Si", "Si", "Pt", "Si", "Si", "Si", "Si", "Si", "Si", "Si", "Si", "Si", "Si", "Si", "Si", "Si", "Si", "Si", "Si", "Si", "Si", "Si", "Si", "Si", "Si", "Si", "Si", "Si", "Si", "Si", "Si", "Si", "Si", "Si", "Si", "Si", "Si", "Si", "Si", "Si", "Si", "Si", "Si", "Si", "Si", "Si", "Si", "Si", "Si", "Si", "Si", "Si", "Si", "Si", "Si", "Si", "Si", "Si", "Si", "Si", "Si", "Si", "Si", "Si", "Pt", "Pt", "Pt", "Pt", "Pt", "Pt", "Pt", "Si", "Si", "Si", "Si", "Si", "Pt", "Pt", "Pt", "Pt", "Pt", "Pt", "Ta", "Ta", "Ta", "Ta", "Ta", "Ta", "Pt", "Pt", "Pt", "Pt", "Pt", "Pt", "Pt", "Pt", "Pt", "Pt", "Pt", "Pt", "Ta", "Ta", "Ta", "Ta", "Ta", "Ta", "Pt", "Pt", "Pt", "Pt", "Pt", "Pt", "Pt", "Pt", "Pt", "Pt", "Pt", "Pt"], "cartesian_positions_angstrom": [[-5.486, 0.687, -17.574], [-8.623, 0.446, -17.461], [-8.616, -2.699, -17.46], [-1.99, 0.349, -17.35], [-2.302, 3.99, -17.388], [-5.372, 3.793, -17.32], [-3.628, 1.947, -15.928], [-4.016, -0.856, -15.908], [-6.826, -0.975, -15.917], [-0.854, 2.424, -15.781], [-7.333, 2.0, -15.708], [-9.516, -3.24, -15.167], [-1.559, 5.042, -14.873], [-5.402, 0.844, -14.72], [-8.984, 0.549, -14.575], [-5.351, 3.7, -14.487], [-2.305, 0.608, -14.278], [-2.887, 3.232, -14.0], [-8.857, -1.597, -13.444], [-6.532, -1.196, -13.486], [-6.832, 2.304, -13.161], [-9.184, 2.189, -12.782], [-3.59, 5.225, -12.699], [-5.497, 0.562, -12.268], [-2.828, 1.68, -12.148], [-4.705, 3.16, -12.002], [-8.982, 0.04, -11.664], [-1.599, 5.008, -11.456], [-8.337, -2.705, -11.324], [-3.524, -0.047, -10.653], [-1.448, 2.823, -10.543], [-6.93, -0.268, -10.498], [-0.872, 0.393, -10.53], [-6.212, 4.046, -10.413], [-0.07, 0.016, -8.356], [-3.839, -0.03, -8.286], [-1.876, 3.274, -8.247], [-7.613, 0.0, -8.24], [-5.827, 3.362, -8.203], [-9.583, 1.125, -7.511], [-3.825, 4.418, -7.492], [-1.937, 1.078, -7.43], [-5.736, 1.112, -7.464], [-7.765, -2.218, -7.442], [-7.693, -2.221, -5.104], [-3.846, 4.442, -5.104], [-5.77, 1.11, -5.104], [0.0, 4.442, -5.104], [-1.923, 1.11, -5.104], [-5.77, -1.11, -4.318], [-1.923, 5.552, -4.318], [-3.846, 2.221, -4.318], [-7.693, 2.221, -4.318], [0.0, 2.221, -4.318], [-5.77, -1.11, -1.963], [-1.923, 5.552, -1.963], [-3.846, 2.221, -1.963], [-7.693, 2.221, -1.963], [0.0, 2.221, -1.963], [-3.846, 0.0, -1.178], [0.0, 6.662, -1.178], [-1.923, 3.331, -1.178], [-5.77, 3.331, -1.178], [-7.693, 0.0, -1.178], [-3.846, 0.0, 1.178], [0.0, 6.662, 1.178], [-1.923, 3.331, 1.178], [-5.77, 3.331, 1.178], [-7.693, 0.0, 1.178], [-1.923, 1.11, 1.963], [-7.693, -2.221, 1.963], [0.0, 4.442, 1.963], [-3.846, 4.442, 1.963], [-5.77, 1.11, 1.963], [-1.923, 1.11, 4.318], [-7.693, -2.221, 4.318], [0.0, 4.442, 4.318], [-3.846, 4.442, 4.318], [-5.77, 1.11, 4.318], [0.0, 2.221, 5.104], [-5.77, -1.11, 5.104], [-7.693, 2.221, 5.104], [-1.923, 5.552, 5.104], [-3.846, 2.221, 5.104], [-5.777, -1.063, 7.441], [-3.875, 2.24, 7.485], [-7.681, 2.242, 7.505], [-1.909, 5.55, 7.469], [-9.625, -1.11, 7.471], [-5.772, 3.398, 8.263], [-3.836, -0.041, 8.293], [-1.927, 3.324, 8.298], [-7.707, -0.04, 8.329], [-9.625, -3.324, 8.325], [-3.422, 1.805, 10.053], [-8.09, 1.824, 10.086], [-1.959, 4.306, 10.478], [-0.065, 1.018, 10.492], [-4.349, -0.785, 10.54], [-7.272, -0.814, 10.602], [-5.744, 3.452, 10.621], [-5.789, 1.054, 10.924], [-2.096, 0.03, 11.072], [-9.494, 0.126, 11.123], [-7.874, 3.557, 11.864], [-3.626, 3.428, 11.927], [-2.429, 1.506, 13.035], [-8.824, 1.541, 13.056], [-2.507, 5.371, 13.09], [-9.026, -1.26, 13.088], [-5.535, -1.762, 13.087], [-5.803, 1.856, 13.146], [-4.185, 0.197, 14.589], [-7.188, 0.046, 14.59], [-7.4, 3.538, 14.607], [-0.732, 0.066, 14.604], [-3.975, 3.365, 14.633], [-1.031, 3.533, 14.616], [-5.811, 1.941, 15.948], [-2.597, 5.276, 15.926], [-9.009, -1.382, 15.929], [-5.567, -1.682, 15.919], [-2.362, 1.625, 15.929], [-8.775, 1.63, 15.918], [-4.228, 0.245, 17.472], [-1.024, 3.577, 17.461], [-7.43, 3.582, 17.466], [-3.945, 3.338, 17.475], [-0.736, -0.001, 17.461], [-7.141, 0.001, 17.474], [-5.765, 1.886, 18.874], [-2.563, 5.205, 18.868], [-8.979, -1.454, 18.859], [-2.398, 1.697, 18.857], [-8.813, 1.693, 18.837], [-5.606, -1.638, 18.876], [-4.175, 0.265, 20.253], [-0.995, 3.581, 20.257], [-7.431, 3.588, 20.257], [-3.938, 3.309, 20.287], [-0.765, -0.02, 20.25], [-7.185, -0.013, 20.258], [-2.612, 5.229, 21.846], [-9.057, -1.458, 21.866], [-5.831, 1.905, 21.812], [-2.284, 1.671, 21.862], [-8.767, 1.668, 21.832], [-5.557, -1.628, 21.806]]}, "structure_relaxed_in_r2scan": {"lattice_angstrom": [[0.0, 6.662, 0.0], [-9.616, -3.331, 0.0], [1.204, -0.274, 40.668]], "species": ["Ta", "Ta", "Ta", "Ta", "Ta", "Ta", "Pt", "Pt", "Pt", "Pt", "Pt", "Si", "Pt", "Si", "Si", "Pt", "Si", "Si", "Pt", "Si", "Si", "Pt", "Pt", "Pt", "Pt", "Si", "Si", "Si", "Si", "Si", "Si", "Si", "Pt", "Si", "Si", "Si", "Si", "Si", "Si", "Si", "Si", "Si", "Si", "Si", "Si", "Si", "Si", "Si", "Si", "Si", "Si", "Si", "Si", "Si", "Si", "Si", "Si", "Si", "Si", "Si", "Si", "Si", "Si", "Si", "Si", "Si", "Si", "Si", "Si", "Si", "Si", "Si", "Si", "Si", "Si", "Si", "Si", "Si", "Si", "Si", "Si", "Si", "Si", "Si", "Si", "Si", "Si", "Si", "Si", "Si", "Si", "Si", "Si", "Si", "Pt", "Pt", "Pt", "Pt", "Pt", "Pt", "Pt", "Si", "Si", "Si", "Si", "Si", "Pt", "Pt", "Pt", "Pt", "Pt", "Pt", "Ta", "Ta", "Ta", "Ta", "Ta", "Ta", "Pt", "Pt", "Pt", "Pt", "Pt", "Pt", "Pt", "Pt", "Pt", "Pt", "Pt", "Pt", "Ta", "Ta", "Ta", "Ta", "Ta", "Ta", "Pt", "Pt", "Pt", "Pt", "Pt", "Pt", "Pt", "Pt", "Pt", "Pt", "Pt", "Pt"], "cartesian_positions_angstrom": [[-5.368, 0.536, -17.62], [-8.584, 0.299, -17.527], [-8.521, -2.835, -17.487], [-1.847, 0.206, -17.341], [-2.174, 3.88, -17.497], [-5.234, 3.7, -17.43], [-3.618, 1.903, -16.0], [-3.928, -1.001, -15.981], [-6.747, -1.135, -16.043], [-0.83, 2.368, -15.757], [-7.229, 1.788, -15.775], [-9.465, -3.352, -15.219], [-1.519, 5.006, -14.854], [-5.266, 0.638, -14.769], [-8.955, 0.444, -14.598], [-5.388, 3.621, -14.464], [-2.199, 0.662, -14.295], [-2.927, 3.234, -14.047], [-8.958, -1.731, -13.376], [-6.685, -1.29, -13.598], [-6.811, 2.082, -13.295], [-9.16, 2.047, -12.773], [-3.331, 5.425, -12.735], [-5.511, 0.385, -12.335], [-2.926, 1.734, -12.095], [-4.558, 3.457, -12.092], [-9.023, -0.106, -11.596], [-1.507, 5.086, -11.329], [-8.235, -2.939, -11.384], [-3.638, 0.024, -10.649], [-1.584, 2.873, -10.469], [-6.916, -0.336, -10.489], [-0.768, 0.528, -10.57], [-6.163, 4.034, -10.42], [-0.074, 0.052, -8.341], [-3.831, -0.027, -8.275], [-1.905, 3.299, -8.191], [-7.607, -0.007, -8.241], [-5.828, 3.352, -8.199], [-9.572, 1.143, -7.53], [-3.853, 4.422, -7.478], [-1.936, 1.092, -7.415], [-5.737, 1.109, -7.46], [-7.76, -2.222, -7.442], [-7.693, -2.221, -5.104], [-3.846, 4.442, -5.104], [-5.77, 1.11, -5.104], [0.0, 4.442, -5.104], [-1.923, 1.11, -5.104], [-5.77, -1.11, -4.318], [-1.923, 5.552, -4.318], [-3.846, 2.221, -4.318], [-7.693, 2.221, -4.318], [0.0, 2.221, -4.318], [-5.77, -1.11, -1.963], [-1.923, 5.552, -1.963], [-3.846, 2.221, -1.963], [-7.693, 2.221, -1.963], [0.0, 2.221, -1.963], [-3.846, 0.0, -1.178], [0.0, 6.662, -1.178], [-1.923, 3.331, -1.178], [-5.77, 3.331, -1.178], [-7.693, 0.0, -1.178], [-3.846, 0.0, 1.178], [0.0, 6.662, 1.178], [-1.923, 3.331, 1.178], [-5.77, 3.331, 1.178], [-7.693, 0.0, 1.178], [-1.923, 1.11, 1.963], [-7.693, -2.221, 1.963], [0.0, 4.442, 1.963], [-3.846, 4.442, 1.963], [-5.77, 1.11, 1.963], [-1.923, 1.11, 4.318], [-7.693, -2.221, 4.318], [0.0, 4.442, 4.318], [-3.846, 4.442, 4.318], [-5.77, 1.11, 4.318], [0.0, 2.221, 5.104], [-5.77, -1.11, 5.104], [-7.693, 2.221, 5.104], [-1.923, 5.552, 5.104], [-3.846, 2.221, 5.104], [-5.793, -1.066, 7.438], [-3.884, 2.251, 7.481], [-7.701, 2.238, 7.493], [-1.912, 5.564, 7.474], [-9.637, -1.104, 7.474], [-5.794, 3.394, 8.233], [-3.854, -0.022, 8.23], [-1.933, 3.338, 8.286], [-7.711, -0.029, 8.282], [-9.639, -3.312, 8.324], [-3.438, 1.823, 10.011], [-8.073, 1.868, 10.078], [-1.97, 4.303, 10.483], [-0.148, 1.053, 10.487], [-4.361, -0.78, 10.459], [-7.322, -0.804, 10.564], [-5.75, 3.474, 10.614], [-5.808, 1.048, 10.91], [-2.168, 0.053, 11.081], [-9.481, 0.194, 11.119], [-7.894, 3.599, 11.803], [-3.664, 3.437, 11.899], [-2.467, 1.516, 13.07], [-8.884, 1.593, 13.085], [-2.49, 5.364, 13.107], [-8.954, -1.216, 13.06], [-5.667, -1.841, 13.054], [-5.713, 1.676, 13.172], [-4.164, 0.169, 14.629], [-7.2, 0.105, 14.619], [-7.39, 3.481, 14.548], [-0.752, 0.105, 14.594], [-3.995, 3.421, 14.58], [-1.008, 3.516, 14.608], [-5.75, 1.972, 15.971], [-2.518, 5.262, 15.93], [-8.963, -1.412, 15.892], [-5.635, -1.647, 15.891], [-2.419, 1.653, 15.929], [-8.836, 1.636, 15.938], [-4.224, 0.187, 17.473], [-1.016, 3.498, 17.484], [-7.445, 3.536, 17.473], [-3.932, 3.429, 17.482], [-0.742, 0.073, 17.478], [-7.147, 0.07, 17.479], [-5.735, 1.891, 18.884], [-2.512, 5.212, 18.911], [-8.941, -1.448, 18.9], [-2.445, 1.711, 18.876], [-8.843, 1.7, 18.864], [-5.624, -1.626, 18.877], [-4.186, 0.244, 20.284], [-0.999, 3.528, 20.302], [-7.403, 3.552, 20.28], [-3.973, 3.363, 20.328], [-0.757, 0.027, 20.281], [-7.184, 0.04, 20.279], [-2.583, 5.248, 21.838], [-9.053, -1.494, 21.879], [-5.811, 1.893, 21.894], [-2.308, 1.674, 21.892], [-8.75, 1.691, 21.831], [-5.598, -1.588, 21.819]]}}, {"contact_face": "(111)", "contact_strains_percent": [5.8, -1.6], "area_angstrom2": 64.1, "formula": "Pt41Si81Ta16", "electron_barrier_eV": 0.7, "hole_barrier_eV": 0.42, "interface_energy_J_per_m2": 0.16, "rough_electron_barriers_at_the_semiconductors_upper_and_lower_faces_from_the_field_in_its_middle_eV": [0.5, 0.9], "depth_of_the_deepest_atom_whose_bonding_differs_from_the_bulks_angstrom": 3.9, "k_mesh": [4, 4, 1], "largest_force_eV_per_angstrom": 0.103, "relaxation_settled": true, "thickest_mixed_layer_angstrom": 2.0, "contact_atoms": 57, "contact_atoms_over_3.6_angstrom_from_the_semiconductors": 29, "structure_from_the_learned_potential": {"lattice_angstrom": [[0.0, 6.662, 0.0], [-9.616, -3.331, 0.0], [-4.7, -0.408, 39.37]], "species": ["Pt", "Pt", "Ta", "Ta", "Ta", "Ta", "Pt", "Pt", "Pt", "Pt", "Si", "Pt", "Si", "Si", "Pt", "Pt", "Pt", "Si", "Si", "Pt", "Si", "Si", "Si", "Si", "Si", "Si", "Si", "Si", "Si", "Si", "Si", "Si", "Si", "Si", "Si", "Si", "Si", "Si", "Si", "Si", "Si", "Si", "Si", "Si", "Si", "Si", "Si", "Si", "Si", "Si", "Si", "Si", "Si", "Si", "Si", "Si", "Si", "Si", "Si", "Si", "Si", "Si", "Si", "Si", "Si", "Si", "Si", "Si", "Si", "Si", "Si", "Si", "Si", "Si", "Si", "Si", "Si", "Si", "Si", "Si", "Si", "Si", "Si", "Si", "Si", "Si", "Si", "Si", "Si", "Si", "Pt", "Si", "Si", "Si", "Si", "Pt", "Pt", "Si", "Si", "Pt", "Pt", "Pt", "Pt", "Pt", "Ta", "Ta", "Ta", "Ta", "Pt", "Pt", "Pt", "Pt", "Pt", "Pt", "Pt", "Pt", "Ta", "Ta", "Ta", "Ta", "Pt", "Pt", "Pt", "Pt", "Pt", "Pt", "Pt", "Pt", "Ta", "Ta", "Ta", "Ta", "Pt", "Pt", "Pt", "Pt", "Pt", "Pt"], "cartesian_positions_angstrom": [[-2.154, 2.0, -17.546], [-6.936, 3.547, -17.639], [-8.79, 1.679, -16.924], [-4.101, 0.1, -16.79], [-8.861, -1.504, -16.628], [-4.324, 3.452, -16.607], [-1.2, 0.048, -15.886], [-6.269, 1.536, -15.73], [-6.223, -1.365, -15.597], [-0.889, 4.082, -15.06], [-2.211, 2.125, -15.036], [-3.445, 5.213, -14.711], [-8.178, 0.213, -14.619], [-6.277, 3.425, -14.131], [-8.436, 2.452, -13.91], [-4.265, 2.2, -13.899], [-0.149, 1.606, -13.86], [-5.122, -0.01, -13.846], [-1.264, 6.035, -13.557], [-7.146, -1.145, -12.969], [-3.858, 2.304, -11.568], [-7.777, 2.315, -11.535], [-9.61, -1.184, -11.529], [-1.86, 5.633, -11.317], [-5.661, -1.094, -11.152], [-7.722, 0.072, -10.716], [-1.902, 3.351, -10.721], [-5.778, 3.295, -10.598], [-3.769, 0.133, -10.6], [-9.578, -3.283, -10.468], [-1.916, 3.332, -8.324], [-7.699, -0.004, -8.301], [-5.77, 3.308, -8.24], [-3.83, 0.01, -8.242], [-9.604, 3.335, -8.157], [-3.834, 4.433, -7.48], [-5.776, 1.093, -7.465], [-9.619, 1.093, -7.465], [-7.673, -2.211, -7.454], [-1.921, 1.132, -7.451], [-7.693, -2.221, -5.104], [-3.846, 4.442, -5.104], [-5.77, 1.11, -5.104], [0.0, 4.442, -5.104], [-1.923, 1.11, -5.104], [-5.77, -1.11, -4.318], [-1.923, 5.552, -4.318], [-3.846, 2.221, -4.318], [-7.693, 2.221, -4.318], [0.0, 2.221, -4.318], [-5.77, -1.11, -1.963], [-1.923, 5.552, -1.963], [-3.846, 2.221, -1.963], [-7.693, 2.221, -1.963], [0.0, 2.221, -1.963], [-3.846, 0.0, -1.178], [0.0, 6.662, -1.178], [-1.923, 3.331, -1.178], [-5.77, 3.331, -1.178], [-7.693, 0.0, -1.178], [-3.846, 0.0, 1.178], [0.0, 6.662, 1.178], [-1.923, 3.331, 1.178], [-5.77, 3.331, 1.178], [-7.693, 0.0, 1.178], [-1.923, 1.11, 1.963], [-7.693, -2.221, 1.963], [0.0, 4.442, 1.963], [-3.846, 4.442, 1.963], [-5.77, 1.11, 1.963], [-1.923, 1.11, 4.318], [-7.693, -2.221, 4.318], [0.0, 4.442, 4.318], [-3.846, 4.442, 4.318], [-5.77, 1.11, 4.318], [0.0, 2.221, 5.104], [-5.77, -1.11, 5.104], [-7.693, 2.221, 5.104], [-1.923, 5.552, 5.104], [-3.846, 2.221, 5.104], [-3.853, 2.177, 7.396], [-1.95, 5.47, 7.456], [-7.65, 2.258, 7.482], [-5.791, -1.187, 7.481], [-9.607, -1.143, 7.554], [-3.838, -0.023, 8.205], [-1.981, 3.248, 8.248], [-5.684, 3.286, 8.328], [-0.038, 6.532, 8.322], [-7.687, 0.093, 8.384], [-5.547, -0.439, 9.958], [-9.295, -2.044, 10.235], [-2.677, 2.986, 10.508], [-3.143, -0.55, 10.522], [-8.306, 0.988, 10.577], [-4.984, 3.596, 10.624], [-0.516, 5.895, 10.894], [-7.132, -2.025, 10.972], [-5.05, 1.369, 11.295], [-0.516, 3.058, 11.516], [-2.52, 1.112, 12.027], [-7.345, 2.616, 12.148], [-2.801, 4.651, 12.348], [-7.337, -0.21, 12.458], [-9.298, -2.166, 13.282], [-4.61, 2.856, 13.379], [-4.674, -0.314, 13.369], [-9.438, 1.396, 13.519], [-6.598, -2.217, 14.239], [-1.752, 2.79, 14.222], [-6.768, 1.45, 14.622], [-1.83, -0.231, 14.409], [-3.917, 4.562, 15.238], [-8.757, -0.527, 15.272], [-4.054, 1.339, 15.436], [-8.881, 3.114, 15.578], [-6.01, -0.439, 16.373], [-1.221, 4.572, 16.373], [-5.977, 3.041, 16.565], [-1.252, 1.381, 16.489], [-7.95, 1.168, 17.475], [-3.147, -0.48, 17.403], [-8.031, -1.842, 17.686], [-3.306, 3.099, 17.6], [-5.308, 1.176, 18.374], [-0.523, 6.232, 18.34], [-5.4, -1.872, 18.635], [-0.683, 3.082, 18.581], [-7.364, 2.959, 19.497], [-2.622, 1.261, 19.461], [-7.351, -0.282, 19.713], [-2.585, 4.738, 19.589], [-9.301, -2.093, 20.567], [-4.56, 2.856, 20.583], [-9.429, 1.515, 20.669], [-4.723, -0.181, 20.774], [-6.77, -2.214, 21.689], [-1.833, 2.897, 21.393]]}, "structure_relaxed_in_r2scan": {"lattice_angstrom": [[0.0, 6.662, 0.0], [-9.616, -3.331, 0.0], [-4.591, -0.447, 39.369]], "species": ["Pt", "Pt", "Ta", "Ta", "Ta", "Ta", "Pt", "Pt", "Pt", "Pt", "Si", "Pt", "Si", "Si", "Pt", "Pt", "Pt", "Si", "Si", "Pt", "Si", "Si", "Si", "Si", "Si", "Si", "Si", "Si", "Si", "Si", "Si", "Si", "Si", "Si", "Si", "Si", "Si", "Si", "Si", "Si", "Si", "Si", "Si", "Si", "Si", "Si", "Si", "Si", "Si", "Si", "Si", "Si", "Si", "Si", "Si", "Si", "Si", "Si", "Si", "Si", "Si", "Si", "Si", "Si", "Si", "Si", "Si", "Si", "Si", "Si", "Si", "Si", "Si", "Si", "Si", "Si", "Si", "Si", "Si", "Si", "Si", "Si", "Si", "Si", "Si", "Si", "Si", "Si", "Si", "Si", "Pt", "Si", "Si", "Si", "Si", "Pt", "Pt", "Si", "Si", "Pt", "Pt", "Pt", "Pt", "Pt", "Ta", "Ta", "Ta", "Ta", "Pt", "Pt", "Pt", "Pt", "Pt", "Pt", "Pt", "Pt", "Ta", "Ta", "Ta", "Ta", "Pt", "Pt", "Pt", "Pt", "Pt", "Pt", "Pt", "Pt", "Ta", "Ta", "Ta", "Ta", "Pt", "Pt", "Pt", "Pt", "Pt", "Pt"], "cartesian_positions_angstrom": [[-2.099, 1.965, -17.6], [-6.962, 3.373, -17.696], [-8.846, 1.595, -16.868], [-4.061, 0.09, -16.845], [-8.84, -1.494, -16.68], [-4.295, 3.338, -16.684], [-1.213, 0.033, -15.822], [-6.22, 1.466, -15.731], [-6.189, -1.451, -15.824], [-0.796, 4.19, -14.853], [-2.078, 2.23, -15.122], [-3.408, 5.068, -14.925], [-8.067, 0.136, -14.665], [-6.062, 3.408, -14.21], [-8.177, 2.36, -13.81], [-4.131, 2.074, -13.956], [-0.01, 1.675, -13.881], [-5.013, -0.106, -13.99], [-0.907, 6.176, -13.437], [-6.871, -1.296, -13.11], [-3.851, 2.281, -11.6], [-7.748, 2.257, -11.437], [-9.618, -1.179, -11.504], [-1.832, 5.634, -11.327], [-5.714, -1.075, -11.1], [-7.742, 0.032, -10.618], [-1.904, 3.34, -10.737], [-5.762, 3.284, -10.596], [-3.766, 0.119, -10.627], [-9.56, -3.285, -10.446], [-1.917, 3.334, -8.331], [-7.716, 0.008, -8.244], [-5.765, 3.305, -8.236], [-3.822, -0.0, -8.258], [-9.606, 3.341, -8.142], [-3.83, 4.426, -7.484], [-5.762, 1.087, -7.465], [-9.635, 1.1, -7.452], [-7.669, -2.211, -7.446], [-1.927, 1.134, -7.453], [-7.693, -2.221, -5.104], [-3.846, 4.442, -5.104], [-5.77, 1.11, -5.104], [0.0, 4.442, -5.104], [-1.923, 1.11, -5.104], [-5.77, -1.11, -4.318], [-1.923, 5.552, -4.318], [-3.846, 2.221, -4.318], [-7.693, 2.221, -4.318], [0.0, 2.221, -4.318], [-5.77, -1.11, -1.963], [-1.923, 5.552, -1.963], [-3.846, 2.221, -1.963], [-7.693, 2.221, -1.963], [0.0, 2.221, -1.963], [-3.846, 0.0, -1.178], [0.0, 6.662, -1.178], [-1.923, 3.331, -1.178], [-5.77, 3.331, -1.178], [-7.693, 0.0, -1.178], [-3.846, 0.0, 1.178], [0.0, 6.662, 1.178], [-1.923, 3.331, 1.178], [-5.77, 3.331, 1.178], [-7.693, 0.0, 1.178], [-1.923, 1.11, 1.963], [-7.693, -2.221, 1.963], [0.0, 4.442, 1.963], [-3.846, 4.442, 1.963], [-5.77, 1.11, 1.963], [-1.923, 1.11, 4.318], [-7.693, -2.221, 4.318], [0.0, 4.442, 4.318], [-3.846, 4.442, 4.318], [-5.77, 1.11, 4.318], [0.0, 2.221, 5.104], [-5.77, -1.11, 5.104], [-7.693, 2.221, 5.104], [-1.923, 5.552, 5.104], [-3.846, 2.221, 5.104], [-3.822, 2.168, 7.392], [-1.935, 5.435, 7.451], [-7.62, 2.242, 7.484], [-5.741, -1.193, 7.476], [-9.585, -1.162, 7.547], [-3.788, -0.034, 8.194], [-1.957, 3.216, 8.283], [-5.646, 3.288, 8.326], [-0.023, 6.5, 8.308], [-7.672, 0.078, 8.415], [-5.424, -0.499, 9.977], [-9.167, -2.007, 10.194], [-2.695, 2.9, 10.565], [-3.065, -0.462, 10.556], [-8.37, 1.003, 10.566], [-4.991, 3.479, 10.635], [-0.513, 5.947, 10.766], [-7.031, -2.01, 10.988], [-5.427, 1.33, 11.405], [-0.487, 3.015, 11.515], [-2.382, 1.091, 12.134], [-7.436, 2.628, 12.133], [-2.69, 4.643, 12.29], [-7.309, -0.19, 12.444], [-9.315, -2.135, 13.353], [-4.496, 2.853, 13.324], [-4.571, -0.325, 13.296], [-9.424, 1.384, 13.498], [-6.526, -2.184, 14.227], [-1.744, 2.847, 14.257], [-6.664, 1.445, 14.593], [-1.788, -0.365, 14.427], [-3.935, 4.57, 15.33], [-8.695, -0.461, 15.231], [-3.933, 1.293, 15.333], [-8.829, 3.038, 15.528], [-5.917, -0.407, 16.341], [-1.145, 4.56, 16.454], [-5.904, 2.998, 16.532], [-1.176, 1.354, 16.45], [-7.981, 1.137, 17.5], [-3.09, -0.38, 17.399], [-7.882, -1.912, 17.549], [-3.244, 2.943, 17.577], [-5.347, 1.172, 18.455], [-0.458, 6.313, 18.38], [-5.252, -1.915, 18.531], [-0.6, 2.925, 18.545], [-7.283, 2.945, 19.456], [-2.544, 1.196, 19.528], [-7.274, -0.394, 19.643], [-2.544, 4.686, 19.483], [-9.273, -2.14, 20.651], [-4.462, 2.877, 20.524], [-9.214, 1.398, 20.52], [-4.618, -0.302, 20.756], [-6.652, -2.225, 21.64], [-1.713, 3.0, 21.299]]}}], "notes_on_the_results": {"notes": ["at hole barriers under 0.25 eV the Fermi level is inside r²SCAN's own valence band, whose holes may hold the barrier up", "in 3 of its 4 cells the two crystals have mixed, so the interface isn't abrupt: the barrier there is that of the mixed layer found, and not of the contact's own crystal and face, and the interface energy includes the heat of that reaction, as far as this thin cell and short search let it go", "the search could add or remove atoms at the chemical potentials given, as if from a reservoir, and the interface energy includes what that gained; had the two crystals been their only source, with pure elements left over, the same cells would give 0.84 J/m², or less if those elements reacted in turn"]}, "run_times": ["structure search with the learned potential PET-MAD, 8 runs (126 to 148 atoms): 569 to 1,338 s each on 16 vCPUs (AMD EPYC).", "r²SCAN relaxation in our DFT code, 4 runs (126 to 148 atoms): 240 to 717 s each on 16 vCPUs (AMD EPYC, Intel Xeon).", "r²SCAN single point in our DFT code (126 atoms): 499 s on 16 vCPUs (AMD EPYC).", "r²SCAN single point in our DFT code, 3 runs (128 to 148 atoms): 141 to 222 s each on 16 vCPUs (AMD EPYC)."]}